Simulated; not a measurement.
{"formula": "CuGa5S8", "space_group": "P-42m", "property": "electronic permittivity and Born charges", "method": {"name": "HSE06 perturbation theory, with the ions held, on the structure from r²SCAN", "program": "dft", "known_error": "In our tests of HSE06 on 19 crystals without moments, the electronic permittivity was typically 2% from the measured one, and at worst 35% too low."}, "notes": ["Those differ slightly, which adds to the error of any difference between the runs, and can by itself fail a check.", "The indices and the reflectance, at normal incidence, hold well below the gap and above the vibrations, and the polarisability is by Clausius and Mossotti's relation. A single permittivity is a mean over directions, and the single index and the reflectance follow from the mean electronic permittivity. The principal indices are listed lowest first, and the birefringence is their spread.", "Tensors have x along a and y in the plane of a and b, and a Born tensor is that of the atom at its site's listed position, with a row for each direction of the field. An element's sites are numbered in the structure's order.", "The structure's stability wasn't tested in HSE06.", "The remaining notes are on the crystal's structure and ground state.", "r²SCAN puts Cu's and Ag's filled d levels too high, so such a compound's gap is typically 0.6 to 1.1 eV too narrow, and can close."], "caution": "Some of these results are doubtful; see the notes after them.", "values": {"electronic_permittivity": 5.69, "refractive_index": 2.38, "principal_refractive_indices": [2.375, 2.375, 2.404], "birefringence": 0.029, "reflectance_below_the_gap": 0.167, "electronic_polarisability_Å3_per_formula_unit": 42.0, "electronic_permittivity_tensor": [[5.64, 0, 0], [0, 5.64, 0], [0, 0, 5.78]], "born_charges_e": [{"site": "Cu", "mean": 0.68, "tensor": [[0.59, 0, 0], [0, 0.59, 0], [0, 0, 0.86]]}, {"site": "Ga1", "mean": 2.69, "tensor": [[2.4, 0, 0], [0, 2.4, 0], [0, 0, 3.26]]}, {"site": "Ga2", "mean": 2.69, "tensor": [[2.97, -0.37, 0], [0.41, 2.86, 0], [0, 0, 2.25]]}, {"site": "S1", "mean": -1.97, "tensor": [[-1.96, 0.49, -0.41], [0.49, -1.96, -0.41], [-0.37, -0.37, -2.01]]}, {"site": "S2", "mean": -1.56, "tensor": [[-1.71, 0.75, 0.15], [0.75, -1.71, 0.15], [-0.03, -0.03, -1.27]]}]}, "structure": {"cell": {"a": 5.2, "c": 10.667}, "sites": [["Cu", "1a", 0, 0, 0], ["Ga", "1b", 0.5, 0.5, 0.5], ["Ga", "4m", 0, 0.5, 0.2459], ["S", "4n", 0.24, 0.24, 0.3822], ["S", "4n", 0.2547, 0.2547, 0.876]], "relaxed_in": "r²SCAN", "starting_structure": "a calculated one, made by putting other elements into a structure from the Materials Project or the Crystallography Open Database and relaxing it with the learned potential PET-OMat"}, "ground_state": {"method": "r²SCAN", "program": "dft", "energy_above_hull_meV_per_atom": 6, "magnetic_order": "none"}, "notes_on_the_results": {"notes": ["The field's first k-mesh was too coarse, so HSE06's response is from a finer one.", "Where the gap without exact exchange is narrow or closed, as it is here, HSE06's electronic permittivity can be far off.", "The remaining notes are on the crystal's structure and ground state.", "The crystal lies 6 meV per atom above another structure of this formula, one built by analogy with a form of CuIn₅Te₈, in space group C2."]}, "run_times": {"this_property": ["HSE06 single point (14 atoms, 16 k-points): 16 s on 16 vCPUs (Intel Xeon).", "HSE06 DFPT permittivity and Born charges with their ground state (14 atoms, 16 k-points): 7.2 min on 16 vCPUs (Intel Xeon).", "r²SCAN DFPT permittivity and Born charges with their ground state (14 atoms, 16 k-points): 83 s on 4 vCPUs (Intel Xeon).", "r²SCAN DFPT permittivity and Born charges with their ground state (14 atoms, 75 k-points, further k-points of its own for the field's response): 59 s on 4 vCPUs (AMD EPYC 9R45).", "HSE06 DFPT permittivity and Born charges with their ground state (14 atoms, 64 k-points, further k-points of its own for the field's response): 2.5 min on 32 vCPUs (Intel Xeon).", "Together these used 3.5 vCPU-hours."]}}